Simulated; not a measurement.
{"material": "amorphous SiO₂/largely crystalline HfO₂ with an oxide layer of 75% Ta and 25% Ce", "family": "dipole layers between amorphous silica and largely crystalline hafnia", "design": {"dopant": "Ce", "codopant": "Ta", "share": 75}, "added_cations_1e14_per_cm2": {"Ce": 1.81, "Ta": 5.44}, "method": "Learned potentials made this structure. NEP89 quenched the two films, and PET-MAD relaxed them, and then, with every mass set to 25 u, melted the middle of the stack at 5000 K, held it at 3200 K for 4.5 ps, cooled it to 1400 K in 9 ps and then to 100 K, and relaxed it. r²SCAN at 500 eV (PAW, Γ point, dipole correction) then relaxed it for up to 12 steps, towards 0.12 eV/Å. Atoms tagged 0 stayed where the potentials put them, and those tagged 2 moved as one body. The undoped stacks' and crystalline oxides' values were calculated beforehand in the DFT code, with the same PAW files. A threshold shift is the vacuum step of a blank, which is the same stack with a layer of HfO₂, less this stack's.", "check_against_measurements": "This method missed its check: for six elements, differences between mean shifts were 0.32 V off, where 0.25 was allowed and predicting no change gives 0.44. That supports a large change's direction, and not its size. The other quantities are unchecked. No measured shift was compared for Ce.", "limits": "There is no silicon channel, gate metal or fixed charge, and the layer was put at the interface by hand. The potentials have no explicit long-range electrostatics. PET-MAD's energies favour large dipoles more than r²SCAN's do, so it probably exaggerates differences between layers. The slab's free faces can set its gap. The melt's height is fixed by an assumed volume for each oxide, which the added thickness mostly repeats.", "note": "This is one small glass. Its step scatters from glass to glass by 0.6 to 1.2 V, depending on the layer, so only the mean of many is a prediction. A state's shares are as the DFT code divides it among the atoms, and another division would give other shares.", "zero_of_the_shifts": "The blank only adds HfO₂ to HfO₂, which should shift nothing, yet its vacuum step lies 0.26 ± 0.05 V from that of the stack with no layer, for an unknown cause. So the zero of these shifts is unsure by about that much, and those from the blank were mostly more negative than the measured ones.", "threshold_shift_of_all_cells_V": {"mean": -0.377, "standard_error": 0.063, "cells": 125, "mean_from_the_stack_with_no_layer": -0.113}, "r2SCAN": {"vacuum_step_hafnia_less_silica_eV": -1.75, "slab_gap_eV": 1.425, "highest_filled_state_shares": {"O": 0.94, "Si": 0.01, "Hf": 0.01, "Ta": 0.02, "Ce": 0.02}, "lowest_empty_state_shares": {"O": 0.03, "Si": 0.0, "Hf": 0.0, "Ta": 0.0, "Ce": 0.97}, "threshold_shift_V": 0.784, "largest_force_left_eV_per_angstrom": 0.31, "dopants": {"Ce": {"effective_coordination_number": 4.33, "oxygen_bond_angstrom": 2.215, "share_of_its_oxygens_on_Si": 0.6, "share_of_its_oxygens_on_Hf": 0.4}, "Ta": {"effective_coordination_number": 5.4, "oxygen_bond_angstrom": 1.964, "share_of_its_oxygens_on_Si": 0.39, "share_of_its_oxygens_on_Hf": 0.52}}, "Si_O_Si_bridges": 36, "oxygens_on_one_Si": 24, "O_O_bonds": 0}, "HSE06_on_that_structure": {"vacuum_step_hafnia_less_silica_eV": -1.905, "slab_gap_eV": 2.873}, "structure_from_the_learned_potentials": {"cell_angstrom": [10.5, 10.5, 30.0], "elements": "O Si Si Si O O O Si O O O O O O O Si O O Si Si O O Si O O Si O O Si O Si O Si O Si O O O Si O O O O O Si Si O O O Si O O O O Si O O Si O O O O O Si O Si O Si Si Si O O O O Hf O O O Hf Hf O Hf O Hf Hf O O Hf O O O O Hf O O O O Hf Hf O O O Hf O O Hf O O O O Hf O Hf Hf O O Hf Hf Hf O O O O O O O O O Hf O O Hf Hf Hf Hf O O O O Hf O O O O Ta O O O O Ta Ta O O O O O O Ta O Ce O O O Ta O O O O Ce Ta O", "tags": "000101011001010100111011011100010111100000010000100101010111101011000101121212111112222212121112122222221121222112121211212212111121221211222111111111111111111111111111111", "positions_angstrom": [[7.743, 0.365, 5.729], [9.655, 6.299, 8.348], [7.18, 1.645, 6.604], [8.872, 6.735, 11.337], [1.966, 5.513, 5.931], [2.525, 3.702, 9.84], [10.245, 7.582, 7.563], [2.478, 9.585, 10.519], [2.02, 0.527, 11.069], [6.762, 8.245, 5.535], [7.498, 1.3, 8.182], [8.218, 5.795, 19.084], [8.402, 5.485, 7.698], [6.37, 9.659, 12.445], [0.429, 5.288, 8.27], [0.59, 8.722, 14.938], [3.124, 0.401, 6.956], [3.268, 7.054, 7.694], [0.702, 5.954, 17.281], [9.888, 0.601, 13.633], [5.129, 7.319, 12.177], [9.973, 4.476, 5.978], [4.276, 3.751, 13.28], [4.339, 9.251, 13.877], [5.882, 6.712, 7.522], [4.359, 6.105, 11.422], [8.499, 8.235, 11.81], [7.468, 10.123, 10.222], [1.796, 0.036, 7.826], [5.55, 1.588, 6.405], [4.544, 6.226, 8.28], [2.136, 9.069, 15.367], [3.195, 3.532, 8.372], [9.128, 6.8, 9.76], [3.495, 2.096, 16.847], [3.539, 3.32, 17.94], [4.832, 4.734, 12.128], [1.057, 1.199, 8.72], [6.973, 10.341, 8.731], [4.412, 6.795, 5.396], [4.245, 4.676, 7.898], [9.366, 8.758, 5.544], [4.045, 2.17, 8.481], [2.291, 2.262, 15.723], [7.913, 9.271, 6.124], [8.308, 4.665, 6.3], [7.144, 5.593, 5.497], [2.264, 9.379, 8.871], [5.474, 2.859, 13.817], [2.872, 6.86, 6.116], [5.365, 10.351, 8.373], [4.751, 6.304, 9.867], [7.734, 9.245, 7.773], [3.986, 9.358, 11.124], [6.051, 6.814, 5.91], [8.813, 0.332, 12.41], [7.751, 3.126, 6.274], [7.822, 9.715, 11.746], [7.443, 0.909, 17.127], [6.032, 2.434, 19.046], [2.718, 6.043, 11.49], [1.903, 3.441, 7.36], [7.958, 5.521, 11.871], [0.908, 4.65, 6.837], [1.507, 8.508, 11.328], [4.935, 8.916, 12.396], [0.64, 10.018, 6.855], [0.274, 8.526, 6.363], [4.538, 0.976, 7.523], [3.432, 8.271, 14.814], [1.712, 7.989, 5.726], [4.23, 7.438, 15.957], [9.728, 5.918, 16.718], [2.187, 5.825, 22.783], [7.219, 0.691, 19.139], [10.16, 2.33, 22.577], [8.508, 9.449, 18.682], [2.188, 9.326, 22.786], [4.677, 2.35, 20.534], [4.706, 5.822, 20.422], [3.369, 4.401, 14.53], [9.747, 5.852, 20.553], [8.724, 4.067, 20.745], [3.653, 9.324, 24.184], [6.318, 0.582, 23.082], [7.433, 2.333, 22.784], [4.905, 5.831, 22.599], [6.318, 7.579, 23.082], [0.744, 4.164, 20.923], [4.948, 0.578, 24.556], [0.549, 5.76, 18.971], [7.763, 4.082, 24.6], [9.806, 9.393, 20.492], [3.085, 9.28, 19.033], [6.12, 4.141, 20.93], [7.43, 9.331, 22.787], [8.718, 0.601, 20.643], [3.653, 2.324, 24.184], [8.91, 2.33, 24.164], [10.202, 7.58, 24.531], [7.762, 0.582, 24.599], [10.158, 5.829, 22.576], [3.652, 5.825, 24.181], [4.905, 9.33, 22.6], [0.77, 7.476, 20.958], [10.0, 2.33, 20.471], [2.505, 7.574, 24.6], [5.956, 0.617, 20.954], [2.505, 4.075, 24.599], [4.948, 7.576, 24.557], [1.073, 0.575, 23.064], [5.76, 5.373, 18.718], [2.037, 7.606, 19.326], [1.073, 4.075, 23.062], [1.247, 2.338, 19.288], [2.505, 0.574, 24.604], [6.611, 2.845, 15.489], [8.91, 5.829, 24.164], [2.04, 4.158, 19.163], [3.237, 5.92, 18.902], [10.203, 4.076, 24.532], [8.731, 7.681, 20.573], [10.2, 0.579, 24.532], [4.948, 4.078, 24.558], [6.078, 7.456, 20.755], [4.906, 2.332, 22.601], [5.975, 9.418, 19.017], [1.61, 7.263, 17.281], [4.565, 9.406, 20.446], [3.572, 7.572, 20.753], [2.188, 2.323, 22.786], [7.284, 7.761, 19.043], [1.072, 7.576, 23.062], [8.909, 9.329, 24.164], [9.242, 0.014, 16.838], [7.432, 5.83, 22.785], [2.927, 7.182, 13.716], [8.548, 2.442, 19.027], [7.763, 7.579, 24.598], [6.318, 4.08, 23.082], [10.158, 9.329, 22.577], [4.967, 2.041, 16.248], [0.77, 0.502, 20.877], [9.175, 0.893, 15.038], [7.887, 5.732, 16.243], [1.649, 4.673, 17.03], [3.433, 0.801, 20.331], [10.305, 6.197, 11.976], [0.68, 9.188, 19.064], [1.696, 3.123, 14.18], [1.461, 7.062, 12.491], [9.885, 3.434, 11.644], [0.497, 7.311, 14.174], [2.903, 2.93, 12.69], [8.346, 5.817, 14.484], [0.262, 0.742, 17.794], [9.974, 8.857, 16.075], [1.769, 0.366, 18.979], [7.71, 3.965, 17.151], [1.112, 2.336, 10.578], [8.119, 3.22, 14.041], [3.017, 0.79, 17.624], [0.528, 1.787, 13.392], [7.35, 4.03, 19.236], [0.366, 4.425, 14.072], [0.276, 9.771, 13.728], [5.993, 4.826, 15.714], [3.517, 4.022, 20.599], [4.105, 5.474, 16.682], [9.103, 4.425, 13.051], [7.194, 7.275, 17.047]]}, "structure_after_r2SCAN": {"cell_angstrom": [10.5, 10.5, 30.0], "elements": "O Si Si Si O O O Si O O O O O O O Si O O Si Si O O Si O O Si O O Si O Si O Si O Si O O O Si O O O O O Si Si O O O Si O O O O Si O O Si O O O O O Si O Si O Si Si Si O O O O Hf O O O Hf Hf O Hf O Hf Hf O O Hf O O O O Hf O O O O Hf Hf O O O Hf O O Hf O O O O Hf O Hf Hf O O Hf Hf Hf O O O O O O O O O Hf O O Hf Hf Hf Hf O O O O Hf O O O O Ta O O O O Ta Ta O O O O O O Ta O Ce O O O Ta O O O O Ce Ta O", "tags": "000101011001010100111011011100010111100000010000100101010111101011000101121212111112222212121112122222221121222112121211212212111121221211222111111111111111111111111111111", "positions_angstrom": [[7.743, 0.365, 5.729], [9.655, 6.299, 8.348], [7.18, 1.645, 6.604], [8.783, 6.775, 11.249], [1.966, 5.513, 5.931], [2.498, 3.681, 9.83], [10.245, 7.582, 7.563], [2.445, 9.499, 10.534], [1.867, 0.4, 11.071], [6.762, 8.245, 5.535], [7.498, 1.3, 8.182], [7.932, 5.773, 18.764], [8.402, 5.485, 7.698], [6.326, 9.615, 12.475], [0.429, 5.288, 8.27], [0.5, 8.784, 14.806], [3.124, 0.401, 6.956], [3.268, 7.054, 7.694], [0.497, 5.798, 16.91], [9.832, 0.693, 13.468], [5.086, 7.24, 12.214], [9.973, 4.476, 5.978], [4.374, 3.55, 13.102], [4.263, 9.157, 13.874], [5.882, 6.712, 7.522], [4.397, 6.003, 11.412], [8.442, 8.242, 11.8], [7.386, 10.093, 10.222], [1.796, 0.036, 7.826], [5.55, 1.588, 6.405], [4.544, 6.226, 8.28], [2.038, 9.076, 15.29], [3.195, 3.532, 8.372], [9.087, 6.906, 9.695], [3.352, 2.128, 16.719], [3.328, 3.092, 18.059], [4.942, 4.595, 12.003], [1.057, 1.199, 8.72], [6.973, 10.341, 8.731], [4.412, 6.795, 5.396], [4.245, 4.676, 7.898], [9.366, 8.758, 5.544], [4.045, 2.17, 8.481], [2.171, 2.344, 15.59], [7.913, 9.271, 6.124], [8.308, 4.665, 6.3], [7.144, 5.593, 5.497], [2.264, 9.379, 8.871], [5.54, 2.609, 13.644], [2.872, 6.86, 6.116], [5.365, 10.351, 8.373], [4.75, 6.316, 9.866], [7.734, 9.245, 7.773], [3.966, 9.325, 11.132], [6.051, 6.814, 5.91], [8.785, 0.357, 12.25], [7.751, 3.126, 6.274], [7.756, 9.705, 11.733], [7.13, 0.989, 16.689], [5.818, 2.401, 18.708], [2.772, 5.877, 11.534], [1.903, 3.441, 7.36], [7.882, 5.498, 11.653], [0.908, 4.65, 6.837], [1.568, 8.325, 11.332], [4.894, 8.848, 12.405], [0.64, 10.018, 6.855], [0.274, 8.526, 6.363], [4.538, 0.976, 7.523], [3.324, 8.21, 14.818], [1.712, 7.989, 5.726], [4.093, 7.417, 16.01], [9.571, 5.498, 16.311], [1.884, 5.81, 22.402], [6.939, 0.665, 18.841], [9.858, 2.315, 22.195], [8.26, 9.509, 18.283], [1.885, 9.311, 22.405], [4.355, 2.393, 20.101], [4.42, 5.831, 20.077], [3.444, 4.289, 14.29], [9.463, 5.83, 20.17], [8.455, 4.011, 20.364], [3.351, 9.31, 23.802], [6.015, 0.567, 22.7], [7.131, 2.318, 22.403], [4.603, 5.816, 22.218], [6.015, 7.565, 22.701], [0.444, 4.145, 20.576], [4.646, 0.564, 24.175], [0.265, 5.66, 18.598], [7.461, 4.067, 24.219], [9.56, 9.386, 20.119], [2.834, 9.238, 18.649], [5.831, 4.134, 20.534], [7.128, 9.316, 22.405], [8.433, 0.564, 20.315], [3.351, 2.309, 23.802], [8.608, 2.315, 23.783], [9.9, 7.565, 24.15], [7.46, 0.568, 24.218], [9.856, 5.814, 22.195], [3.35, 5.81, 23.8], [4.603, 9.315, 22.219], [0.478, 7.455, 20.55], [9.737, 2.298, 20.104], [2.203, 7.559, 24.219], [5.673, 0.604, 20.557], [2.203, 4.06, 24.218], [4.646, 7.561, 24.176], [0.771, 0.56, 22.683], [5.48, 5.328, 18.322], [1.763, 7.583, 18.922], [0.771, 4.06, 22.68], [0.964, 2.306, 18.946], [2.202, 0.56, 24.223], [6.666, 2.631, 15.383], [8.608, 5.814, 23.783], [1.783, 4.149, 18.926], [2.978, 5.895, 18.583], [9.901, 4.062, 24.151], [8.462, 7.695, 20.15], [9.898, 0.565, 24.151], [4.646, 4.064, 24.176], [5.806, 7.439, 20.348], [4.604, 2.317, 22.219], [5.735, 9.396, 18.63], [1.211, 7.217, 16.929], [4.301, 9.385, 20.06], [3.284, 7.575, 20.402], [1.886, 2.309, 22.404], [7.052, 7.753, 18.637], [0.77, 7.561, 22.68], [8.607, 9.314, 23.783], [9.029, 0.065, 16.536], [7.13, 5.815, 22.404], [2.838, 7.047, 13.789], [8.335, 2.352, 18.636], [7.461, 7.564, 24.217], [6.015, 4.066, 22.701], [9.856, 9.315, 22.195], [4.772, 2.553, 16.131], [0.504, 0.473, 20.493], [8.942, 1.034, 14.771], [7.74, 5.712, 15.725], [1.594, 4.62, 16.748], [3.17, 0.77, 19.973], [10.201, 6.176, 11.857], [0.433, 9.212, 18.678], [1.741, 3.17, 13.983], [1.439, 6.864, 12.476], [9.712, 3.387, 11.537], [0.388, 7.403, 14.008], [2.964, 2.761, 12.538], [8.349, 6.17, 14.089], [0.172, 0.75, 17.287], [9.764, 8.923, 15.825], [1.561, 0.351, 18.578], [7.408, 3.917, 16.87], [1.083, 2.286, 10.55], [8.142, 3.585, 14.166], [2.954, 0.694, 17.271], [0.459, 1.889, 13.241], [7.115, 3.983, 18.864], [0.545, 4.596, 13.681], [0.257, 9.91, 13.658], [5.926, 4.971, 15.278], [3.213, 4.074, 20.404], [4.14, 5.337, 16.41], [9.107, 4.535, 12.858], [7.169, 7.22, 16.67]]}, "run_times": ["melt and quench of 2 cells with the learned potential PET-MAD, 64 runs (171 atoms): 2,213 to 5,624 s each on 4 vCPUs (AMD EPYC, Intel Xeon).", "r²SCAN relaxation, 128 runs (171 atoms): 453 to 12,162 s each on 16 vCPUs (AMD EPYC, Intel Xeon).", "HSE06 single point, 4 runs (171 atoms): 829 to 1,451 s each on 16 vCPUs (Intel Xeon)."]}